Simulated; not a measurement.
{"formula": "La2Co2O5", "space_group": "Pnma", "property": "orbital make-up of the electronic states", "method": {"name": "r²SCAN+U (U = 2.3 eV on Co), with Löwdin's projections of the states", "program": "our DFT code", "known_error": "In our tests on eleven compounds of Cr to Ni, VASP's U, which acts on other orbitals than our DFT code's, gave the d states 1 to 9 points more of the valence edge, in one made the lowest empty state another band's, and moved the d states' centre up by up to 0.4 eV and the anion's p down by up to 0.6 in the five where those were compared, while another choice of orbitals often changes a share by 10 to 60% of itself."}, "notes": ["Our DFT code projects the states on free atoms' orbitals, made orthogonal by Löwdin's method, and our own script averages over energy, so counts and shares are approximate.", "A shell's centre is the mean energy of the middle 80% of its filled states, over all its element's atoms, and its marks are the means around their 10% and 90% points. Its count includes its share of the bonds, so a formally empty shell has one too.", "What a shell has below the lowest energy that is counted, as in the 2s bands of N, O and F, is left out, so its count can be short.", "Energies are from the valence-band top, and states are counted down to −12 eV. A shell may have gaps between its marks, so its centre is a mean and needn't be a level. Weight in a distant band can pull a mark far out, and the centre too.", "The U lowers the filled states of the shell that it acts on and raises the empty ones, so these figures depend on its size.", "The shares of the highest filled and the lowest empty state are means over any states that are degenerate with them. Those within 0.3 eV can differ, since a flatter band nearby can outweigh that state.", "The rest of the states lies in shells that aren't named, such as most elements' outer s, or in no orbital, as between the atoms. Most metals' empty p shells aren't projected on, so their neighbours' counts and shares take in part of that weight.", "The d shell of La is wide enough to take in part of the neighbours' states, so its weight in the filled states can be too high.", "The f shell of La is empty in the free atom, so its count is mixed in from other states, and its weight in the filled states depends much on the projection.", "r²SCAN puts the empty f levels of La too low, so their share of the lowest empty states can be too high.", "The remaining notes are on the crystal's structure and ground state.", "In our tests on oxides, the gap in r²SCAN with a U missed measured ones by 0.5 eV on average, and was about as often too wide as too narrow.", "r²SCAN+U can choose the wrong magnetic order, or give one to a crystal that really has none."], "caution": "The crystal's structure or ground state is in some doubt; see the notes after the results.", "structure": {"cell": {"a": 5.523, "b": 15.888, "c": 5.676}, "sites": [["La", "8d", 0.0303, 0.1125, 0.4862], ["Co", "4a", 0, 0, 0], ["Co", "4c", 0.0508, 0.25, 0.9467], ["O", "4c", 0.4071, 0.25, 0.8807], ["O", "8d", 0.0326, 0.6407, 0.9213], ["O", "8d", 0.284, 0.0172, 0.7821]], "relaxed_in": "r²SCAN+U (U = 2.3 eV on Co)", "starting_structure": "a calculated one from the Materials Project"}, "values": {"filled_shells": {"La 5d": {"electrons_per_atom": 1.2, "centre_eV": -3.58, "lower_mark_eV": -5.2, "upper_mark_eV": -1.6}, "La 4f": {"electrons_per_atom": 0.2, "centre_eV": -2.52, "lower_mark_eV": -4.6, "upper_mark_eV": -0.9}, "Co 3d": {"electrons_per_atom": 7.2, "centre_eV": -2.9, "lower_mark_eV": -5.4, "upper_mark_eV": -0.5}, "O 2p": {"electrons_per_atom": 5.0, "centre_eV": -3.09, "lower_mark_eV": -5.1, "upper_mark_eV": -1.1}}, "shares_within_0.3_eV_of_the_valence_band_top_percent": {"Co 3d": 57, "O 2p": 38, "La 5d": 2, "La 4f": 1, "the rest": 2}, "shares_within_0.3_eV_of_the_conduction_band_bottom_percent": {"Co 3d": 55, "La 5d": 19, "La 4f": 7, "O 2p": 7, "the rest": 12}, "shares_of_the_highest_filled_state_percent": {"Co 3d": 63, "O 2p": 34, "La 4f": 1, "La 5d": 1, "the rest": 2}, "shares_of_the_lowest_empty_state_percent": {"Co 3d": 36, "La 5d": 18, "La 4f": 5, "O 2p": 4, "the rest": 37}}, "ground_state": {"method": "r²SCAN+U", "program": "our DFT code", "energy_above_hull_meV_per_atom": 24, "magnetic_order": "antiferromagnetic"}, "notes_on_the_results": {"notes": ["The remaining notes are on the crystal's structure and ground state.", "The electrons with a U may settle in several states, and this is the lowest that a search found in this cell."]}, "run_times": {"this_property": ["Our DFT code, r²SCAN+U single point with density of states (36 atoms, 75 k-points, 400-point k-mesh for the density of states, spin-polarised): 6.8 min on 16 vCPUs (AMD EPYC)."]}}